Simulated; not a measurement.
{"formula": "LiAuF6", "space_group": "R-3", "property": "phonon spectrum", "method": {"name": "harmonic phonons by finite displacements in r²SCAN", "program": "The DFT code for the forces and phonopy 4.13 for the interpolation, with our own scripts for the force constants and sums", "known_error": "In our tests of r²SCAN on insulators without moments, the highest optical frequency at Γ, without any longitudinal shift, was typically 1.3% from the measured one (91 crystals) and the entropy at 298 K 1.2% (62), with nine in ten within about 6 and 4%, but one soft polar mode was 30% too low."}, "notes": ["The force constants are from frozen waves at 8 distinct wavevectors, on a superlattice that is at least 14 Å across.", "The LO–TO splitting is from Born charges and ε∞ found by perturbation theory with r²SCAN.", "The optical frequencies at Γ are without the shift of the longitudinal modes.", "The sums over the modes are given whether or not the crystal survives to each temperature, and leave out anharmonicity and thermal expansion.", "An instability between the calculated wavevectors could be missed, as could a weak one to a uniform strain.", "The Debye temperature is that of a Debye spectrum with the same mean frequency, and can lie far from the usual one, which rests on the sound waves.", "The dispersion's lines are in the reciprocal axes of the conventional cell, and run from Γ up to the wave that doubles the primitive cell. A point with * is interpolated, which is least sure for the lowest branches, and can make a real mode imaginary. At ζ = 0 the longitudinal modes have their shift for that direction.", "Wavevectors q are in the reciprocal axes of the conventional cell.", "The values leave out spin–orbit coupling.", "The remaining notes are on the crystal's structure and ground state.", "In our tests on compounds of Rh, Ir, Pd, Pt or Au with oxygen or a halogen, the gap in r²SCAN was typically 30 to 50% narrower than HSE06's, which may itself be too wide."], "structure": {"cell": {"a": 4.961, "c": 13.644}, "sites": [["Li", "3a", 0, 0, 0], ["Au", "3b", 0, 0, 0.5], ["F", "18f", 0.0125, 0.3615, 0.248]], "relaxed_in": "r²SCAN", "starting_structure": "a calculated one from the Materials Project"}, "values": {"has_imaginary_modes": false, "highest_frequency_cm-1": 670, "optical_frequencies_at_gamma_cm-1": [126, 126, 159, 224, 224, 233, 233, 238, 241, 264, 264, 270, 306, 320, 320, 593, 593, 602, 620, 620, 627], "highest_longitudinal_frequency_at_gamma_cm-1": 669, "frequencies_at_zone_boundary_cm-1": {"q = (0, 0, 3/2)": [57, 57, 85, 102, 102, 137, 209, 209, 217, 241, 241, 268, 276, 288, 288, 316, 316, 383, 596, 596, 602, 616, 616, 670], "q = (0, 1/2, 1)": [57, 60, 80, 94, 116, 134, 199, 226, 230, 242, 242, 243, 254, 264, 280, 311, 323, 331, 593, 597, 601, 627, 629, 643], "q = (1/2, 0, 1/2)": [61, 67, 83, 96, 105, 115, 200, 208, 232, 234, 250, 259, 278, 287, 298, 304, 319, 378, 596, 596, 603, 617, 620, 660]}, "dispersion_cm-1": {"(ζ, 0, 0)": {"ζ = 0": [0, 0, 0, 126, 126, 159, 224, 227, 233, 233, 238, 241, 264, 270, 273, 307, 320, 382, 593, 593, 602, 620, 627, 664], "ζ = 3/8*": [50, 55, 70, 108, 113, 123, 207, 210, 228, 236, 248, 254, 275, 278, 290, 306, 319, 367, 594, 595, 601, 622, 624, 657], "ζ = 3/4": [50, 59, 77, 104, 109, 132, 206, 210, 224, 243, 243, 253, 275, 281, 286, 318, 323, 355, 595, 596, 601, 618, 630, 657], "ζ = 9/8*": [44, 51, 74, 107, 112, 139, 209, 212, 223, 238, 243, 268, 270, 275, 288, 315, 322, 369, 593, 595, 601, 619, 623, 665], "ζ = 3/2": [57, 60, 80, 94, 116, 134, 199, 226, 230, 242, 242, 243, 254, 264, 280, 311, 323, 331, 593, 597, 601, 627, 629, 643]}, "(ζ, ζ, 0)": {"ζ = 0": [0, 0, 0, 126, 126, 159, 224, 227, 233, 233, 238, 241, 264, 270, 273, 307, 320, 382, 593, 593, 602, 620, 627, 664], "ζ = 1/6*": [38, 47, 58, 115, 116, 135, 212, 216, 226, 233, 246, 251, 267, 280, 291, 302, 319, 367, 593, 594, 602, 621, 626, 658], "ζ = 1/4": [51, 64, 74, 107, 109, 118, 207, 211, 223, 235, 251, 255, 267, 282, 295, 306, 322, 360, 595, 596, 602, 618, 630, 654], "ζ = 1/3*": [63, 67, 74, 100, 110, 116, 201, 215, 222, 236, 251, 256, 265, 278, 289, 311, 326, 346, 596, 597, 601, 619, 635, 647], "ζ = 1/2": [57, 60, 80, 94, 116, 134, 199, 226, 230, 242, 242, 243, 254, 264, 280, 311, 323, 331, 593, 597, 601, 627, 629, 643]}, "(0, 0, ζ)": {"ζ = 0": [0, 0, 0, 126, 126, 159, 224, 224, 233, 233, 238, 257, 264, 264, 270, 320, 320, 387, 593, 593, 602, 620, 620, 669], "ζ = 3/8*": [16, 16, 31, 123, 123, 155, 221, 221, 234, 234, 236, 261, 268, 268, 270, 320, 320, 386, 592, 592, 602, 621, 621, 668], "ζ = 3/4*": [34, 34, 58, 116, 116, 147, 216, 216, 229, 237, 237, 268, 270, 277, 277, 319, 319, 384, 592, 592, 602, 620, 620, 669], "ζ = 9/8*": [50, 50, 78, 107, 107, 139, 211, 211, 221, 240, 240, 269, 275, 285, 285, 317, 317, 383, 594, 594, 602, 618, 618, 670], "ζ = 3/2": [57, 57, 85, 102, 102, 137, 209, 209, 217, 241, 241, 268, 276, 288, 288, 316, 316, 383, 596, 596, 602, 616, 616, 670]}}, "density_of_states": {"bin_width_cm-1": 40, "percent_of_modes": [1, 11, 9, 4, 0, 15, 18, 10, 6, 2, 0, 0, 0, 0, 10, 11, 4]}, "mean_frequency_cm-1": 309, "mean_frequency_by_element_cm-1": {"Li": 306, "Au": 197, "F": 329}, "debye_temperature_of_the_mean_frequency_K": 593, "widest_gap_cm-1": 204, "branch_groups": [{"branches": 3, "range_cm-1": [0, 85], "kinetic_energy_percent": {"Au": 65, "F": 34}}, {"branches": 3, "range_cm-1": [94, 159], "kinetic_energy_percent": {"F": 96}}, {"branches": 12, "range_cm-1": [198, 387], "kinetic_energy_percent": {"F": 72, "Li": 24}}, {"branches": 3, "range_cm-1": [591, 603], "kinetic_energy_percent": {"F": 99}}, {"branches": 3, "range_cm-1": [616, 670], "kinetic_energy_percent": {"F": 82, "Au": 18}}], "zero_point_energy_meV_per_atom": 57.5, "vibrational_free_energy_meV_per_atom": {"50 K": 57, "100 K": 55, "200 K": 42, "298 K": 22, "600 K": -79, "1000 K": -269}, "vibrational_entropy_J_per_K_mol_atoms": {"50 K": 2.5, "100 K": 7.2, "200 K": 16.4, "298 K": 23.8, "600 K": 39.2, "1000 K": 51.5}, "isochoric_heat_capacity_J_per_K_mol_atoms": {"50 K": 4.3, "100 K": 9.8, "200 K": 16.7, "298 K": 20.1, "600 K": 23.5, "1000 K": 24.4}, "isochoric_specific_heat_at_298_K_J_per_g_K": 0.506, "mean_on_site_force_constant_N_per_m": {"Li": 40, "Au": 999, "F": 165}, "rms_displacement_along_one_axis_at_298_K_Å": {"Li": 0.144, "Au": 0.101, "F": 0.135}, "rms_displacement_along_one_axis_at_0_K_Å": {"Li": 0.093, "Au": 0.033, "F": 0.066}, "rms_displacement_by_axis_at_298_K_Å": {"Li": {"c": 0.142, "perpendicular to c": 0.145}, "Au": {"c": 0.097, "perpendicular to c": 0.103}, "F": {"c": 0.136, "perpendicular to c": 0.134}}}, "ground_state": {"method": "r²SCAN", "program": "dft", "energy_above_hull_meV_per_atom": 0, "magnetic_order": "none"}, "notes_on_the_results": {"notes": ["The zone's boundary is listed only where a wave doubles the cell. The softest mode there has 66% of its kinetic energy on Au and 34% on F, and moves the atoms mostly perpendicular to c."]}, "run_times": {"this_property": ["r²SCAN single point, 11 runs (8 atoms, 256 k-points): 12 to 22 s each on 4 vCPUs (AMD EPYC), summing to 3.7 min.", "r²SCAN single point, 80 runs: from 8 s (16 atoms, 128 k-points) to 26 s (32 atoms, 64 k-points) on 16 vCPUs (AMD EPYC), summing to 22 min.", "r²SCAN DFPT permittivity and Born charges with their ground state (8 atoms, 196 k-points, further k-points of its own for the field's response): 10 s on 16 vCPUs (AMD EPYC).", "phonopy, phonon spectrum and thermal properties from given force constants (8 atoms): 4 s on 4 vCPUs (AMD EPYC).", "phonopy, phonon density of states from given force constants (8 atoms): 3 s on 4 vCPUs (AMD EPYC).", "phonopy, phonon dispersion from given force constants (8 atoms): 2 s on 4 vCPUs (AMD EPYC).", "Together these used 6.1 vCPU-hours."]}}